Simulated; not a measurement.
{"layers_of": "N(CH3)3", "formula": "C3H9N", "series": "Only the coverage changes.", "face": "Ni(111)", "about": "Part of a network of reactions for the thermal atomic layer deposition of Ni on itself. The slab was cut from the crystal at rev-vdW-DF2's lattice (a = 3.497 Å), and is 6.1 Å thick, with its lowest 50% of atoms held. It's a magnet in rev-vdW-DF2, with up to 0.7 μB on an atom, and the learned potentials that proposed its structures take no spin. In rev-vdW-DF2's tests of this slab with Cl, CO and an adatom, a finer k-mesh than the energies' moved an energy of adsorption by up to 0.01 eV (0.8%), a wider cell (where the site was the same) by 0.007 eV (0.4%), and more held layers by 0.01 eV (0.6%), where the percentages are of those energies' mean size. r²SCAN+rVV10 makes the clean slab a stronger magnet than rev-vdW-DF2 does (0.81 μB an atom against 0.65), and can stand apart on it: counted from CH₄ and H₂, it puts a C atom 0.48 eV higher, against at most 0.13 on the pure metals without spin.", "method": "Plane-wave PAW DFT in our DFT code. rev-vdW-DF2 made the structures and vibrations, from starts that learned potentials proposed, and r²SCAN+rVV10, optB88-vdW and RPBE are single points on those structures. optB88-vdW is close kin to rev-vdW-DF2, so their agreement shows little. RPBE has no dispersion, so it binds large fragments too weakly, to the slab and to each other. A star marks what is adsorbed. Energies are electronic, with no zero-point energy unless they say so. PET-MAD ran with D3 dispersion. The slab is Ni64, with its lowest 32 atoms held, in a cell of 0.85 nm² by 22.5 Å, with a dipole correction. Its k-mesh is 2×2 shifted for structures and 3×3 shifted for energies, which are extrapolated from a Gaussian smearing of 0.2 eV. Each energy had a search for lower electronic states. rev-vdW-DF2's also tested for a magnet, and the other methods have spin only where it found one. Each layer is the lowest that was found with every copy whole and touching the slab, and with no atom of the slab over about 1.8 Å from its site. It has to repeat with the cell, so an order that doesn't fit is missed. Copies may not come within bonding distance, of about 1.25 single bonds, except by metal, Si or B atoms, or as bare P. Nothing here tests a layer against breaking up, or against a compound of the film.", "known_errors": ["Against 9 binding energies of H, O and small molecules on Ru, Rh and Ir, derived from measurements, the mean absolute error was 0.33 eV (29% of the mean size) in rev-vdW-DF2, 0.49 (43%) in r²SCAN+rVV10, 0.33 (29%) in optB88-vdW and 0.29 (25%) in RPBE. In rev-vdW-DF2, all of them were too strong. RPBE's error is mostly that of NH₃ and two alkanes, which it binds too weakly or not at all. In rev-vdW-DF2, 7 differences between them of over 0.2 eV (0.61 on average) were 25% off, and 100% had the right sign. So rev-vdW-DF2 missed our pass mark (0.2 eV and 25%, with differences under 50% off and 85% right in sign). Trends between faces are barely tested. No measured case had a halogen, a precursor or a large ligand, or was on Mo or a compound.", "Against the 7 densest layers seen in vacuum on Ru and Rh, the mean absolute error was 0.10 of a layer (17% of the mean size) in rev-vdW-DF2, 0.14 (23%) in r²SCAN+rVV10, 0.10 (17%) in optB88-vdW and 0.08 (14%) in RPBE. Ours end where one more molecule binds by under 30 kT, partly at assumed temperatures, and Cl's and Br's were 56% and 31% too dense in rev-vdW-DF2, though slow sticking may limit the measured ones. Against 2 measured falls of binding with coverage on Ru, the mean absolute error was 0.18 eV (41% of the mean size) in rev-vdW-DF2, 0.15 (34%) in r²SCAN+rVV10, 0.18 (40%) in optB88-vdW and 0.07 (16%) in RPBE. So rev-vdW-DF2 met our pass mark (20% in the layers, and 0.2 eV and 50% in the falls). No measured case was of a large ligand, or on Mo or a compound.", "For 42 random fragments and faces, a search twice as long from another seed differed by 0.010 eV a copy on average over 216 counts (4% of their mean change with coverage), and 0.24 at worst, where no atom of the slab had moved by over 0.8 Å. Where one had, it was 0.037 eV a copy on average over 69 counts (11% of their mean change with coverage), and 0.23 at worst.", "In 54 random cases with no spin in the narrower cells, VASP's r²SCAN+rVV10 gave the changes in a copy's mean energy with coverage within 0.011 eV of this program's on average (2.4% of their mean size), and 0.05 eV at worst."], "search": "At each count the learned potential PET-MAD began 80 to 96 relaxations, of ordered and random arrangements and of changes to the lowest. Another learned potential also ranked the lowest, with short anneals. DFT relaxed up to 2 of each count, and a lower one may exist.", "reaction": "N(CH3)3(g) → N(CH3)3*", "how_to_read": "A further copy's energy is the mean for those added since the row before. Structures have z from the clean slab's highest atom, and leave out H. Distances between copies leave out H.", "clean_face_in_rev-vdW-DF2": {"sides_Å": [[9.89, 0.0], [-4.95, 8.57]], "repeats_of_its_smallest_cell": 16, "work_function_eV": 5.33, "highest_atoms_Å": "Ni 1.24 0.71 -2.00; Ni 0.00 2.85 -2.00; Ni -1.23 5.00 -2.00; Ni -2.47 7.14 -2.00; Ni 3.71 0.71 -2.00; Ni 2.48 2.85 -2.00; Ni 1.24 4.99 -2.00; Ni 0.00 7.14 -2.00; Ni 6.18 0.71 -2.00; Ni 4.95 2.85 -2.00; Ni 3.71 4.99 -2.00; Ni 2.48 7.14 -2.00; Ni 8.66 0.71 -2.00; Ni 7.42 2.85 -2.00; Ni 6.18 4.99 -2.00; Ni 4.95 7.14 -2.00; Ni 0.00 0.00 0.00; Ni -1.23 2.14 0.00; Ni -2.47 4.28 0.00; Ni -3.71 6.42 0.00; Ni 2.47 0.00 0.00; Ni 1.24 2.14 0.00; Ni 0.00 4.28 0.00; Ni -1.23 6.42 0.00; Ni 4.95 0.00 0.00; Ni 3.71 2.14 0.00; Ni 2.47 4.28 0.00; Ni 1.24 6.42 0.00; Ni 7.42 0.00 0.00; Ni 6.18 2.14 0.00; Ni 4.95 4.28 0.00; Ni 3.71 6.42 0.00"}, "layers": [{"copies": 1, "per_nm²": 1.2, "each_further_copy_eV": {"rev-vdW-DF2": -1.11, "r²SCAN+rVV10": -1.29, "optB88-vdW": -1.2, "RPBE": 0.0, "range": "1.29 eV, 143% of their mean size (0.18 eV without RPBE)", "signs": "too near zero to tell"}, "in_rev-vdW-DF2": {"copies_by_their_bonds": {"N to 1 Ni": 1}, "bonds_to_the_slab_Å": {"N–Ni": "2.11"}, "mean_bader_charge_e": 0.09, "work_function_eV": 4.01, "moment_of_the_cell_μB": {"clean": 41.45, "with_it": 41.23}, "largest_move_of_a_slab_atom_Å": 0.25, "structure_Å": "C -1.21 7.91 2.89; N 0.01 8.56 2.37; C 0.05 9.95 2.89; C 1.18 7.83 2.89"}}, {"copies": 2, "per_nm²": 2.4, "each_further_copy_eV": {"rev-vdW-DF2": -0.62, "r²SCAN+rVV10": -0.79, "optB88-vdW": -0.76, "RPBE": 0.61, "range": "1.40 eV, 201% of their mean size (0.17 eV without RPBE)", "signs": "differ, but only by RPBE's"}, "mean_of_all_copies_eV": {"rev-vdW-DF2": -0.86, "r²SCAN+rVV10": -1.04, "optB88-vdW": -0.98, "RPBE": 0.31}, "in_rev-vdW-DF2": {"copies_by_their_bonds": {"N to 1 Ni": 2}, "bonds_to_the_slab_Å": {"N–Ni": "2.19"}, "to_the_nearest_other_copy_Å": "3.87", "mean_bader_charge_e": 0.03, "work_function_eV": 3.29, "moment_of_the_cell_μB": {"clean": 41.45, "with_it": 41.09}, "largest_move_of_a_slab_atom_Å": 0.27, "structure_Å": "C 3.19 3.13 2.97; N 2.83 4.45 2.43; C 1.56 4.91 3.02; C 3.89 5.41 2.83; C -2.65 1.01 2.83; N -1.59 1.97 2.43; C -0.32 1.51 3.03; C -1.95 3.29 2.98"}}], "denser_layers": "With 3 copies DFT's relaxations left no such layer: a copy rose out of contact with the slab (4 starts). So the last row is where the search ended, and a real layer may saturate before or after it.", "whether_the_methods_agree_on_further_copies": {"margin_eV": 0.05, "on_each_member's_sign": {"agree": 0, "disagree": 1, "too_close_to_tell": 1}, "on_each_pair's_order": {"agree": 1, "disagree": 0}}, "run_times": ["a search for a fragment's layers with the learned potential PET-MAD (116 atoms): 1,815 s on 16 vCPUs (Intel Xeon).", "anneals by molecular dynamics, and relaxations with a learned potential, and not DFT, 3 runs (77 to 103 atoms): 101 to 154 s each on one shared H100.", "relaxations with a learned potential, and not DFT, 3 runs (77 to 103 atoms): 1 s each on one shared H100.", "rev-vdW-DF2 relaxation of a slab in our DFT code, 10 runs (64 to 103 atoms): 72 to 790 s each on 16 vCPUs (AMD EPYC, Intel Xeon).", "rev-vdW-DF2 single point on a slab in our DFT code, with a search for lower electronic states, 4 runs (64 to 90 atoms): 145 to 316 s each on 16 vCPUs (AMD EPYC, Intel Xeon).", "r²SCAN+rVV10 single point on a slab in our DFT code, with a search for lower electronic states, 3 runs (64 to 90 atoms): 550 to 1,786 s each on 16 vCPUs (Intel Xeon).", "optB88-vdW single point on a slab in our DFT code, with a search for lower electronic states, 3 runs (64 to 90 atoms): 154 to 201 s each on 16 vCPUs (AMD EPYC).", "RPBE single point on a slab in our DFT code, with a search for lower electronic states, 3 runs (64 to 90 atoms): 112 to 316 s each on 16 vCPUs (AMD EPYC, Intel Xeon)."]}